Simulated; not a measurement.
{"formula": "La4AuSeS2", "space_group": "P2/m", "property": "relaxed structure and formation energy", "method": {"name": "r²SCAN+rVV10", "program": "our DFT code"}, "notes": ["A learned potential took the relaxation's first steps, and DFT finished it. No distortion of lower symmetry was looked for, except any that an order of spins or orbitals brings, so the crystal may be unstable against one.", "The values with spin–orbit coupling rest on a further run, with no atom moved. All the others leave it out. In our tests on six compounds, our DFT code and VASP differed by 0.01 eV per atom on average in the coupling's effect on the formation energy.", "The hull is built from a list of measured and predicted phases of these elements, in the same method. Most of those were relaxed by a learned potential and then loosely by DFT, which in a few left the potential's cell as it was.", "In our tests the cohesive energies of 22 transition metals missed by 0.4 eV per atom on average, and a compound carries its elements' errors in proportion.", "The states at the Fermi level are averaged over about 0.1 eV.", "A label such as La1 counts that element's sites, in the structure's order.", "The formation energy is relative to double hcp La, fcc Au, trigonal Se and orthorhombic S₈.", "Our list of phases has no other structure of this formula, so none was compared."], "values": {"formation_energy_eV_per_atom": -1.966, "energy_above_hull_meV_per_atom": 52, "cohesive_energy_eV_per_atom": 5.66, "band_gap_eV": 0.0, "states_at_fermi_level_per_eV_per_atom": 0.79, "unenhanced_sommerfeld_coefficient_mJ_per_K2_per_mol_of_atoms": 1.87, "density_g_per_cm3": 6.85, "volume_Å3_per_atom": 27.12, "magnetic_order": "none", "formation_energy_with_spin_orbit_eV_per_atom": -1.978, "band_gap_with_spin_orbit_eV": 0.0, "states_at_fermi_level_with_spin_orbit_per_eV_per_atom": 0.81, "dimensions_of_bonding": 3, "is_polar": false, "nearest_neighbours_Å": {"La–S": 2.94, "La–Au": 3.04, "La–Se": 3.05}, "neighbours": {"La1": "3 S (1 at 2.94 and 2 at 2.95 Å), 2 Se at 3.05 Å and 1 Au at 3.09 Å", "La2": "3 S (2 at 2.95 and 1 at 2.98 Å), 2 Au at 3.04 Å and 1 Se at 3.06 Å [LaS₃Se, with angles of 90, 91, 92 and 178°]", "Au": "6 La (4 at 3.04 and 2 at 3.09 Å) [octahedron]", "Se": "6 La (4 at 3.05 and 2 at 3.06 Å)", "S1": "6 La (4 at 2.95 and 2 at 2.98 Å)", "S2": "6 La (2 at 2.94 and 4 at 2.95 Å)"}, "lowest_mixture_of_other_formulas": [{"formula": "LaS", "space_group": "Fm-3m", "share_of_atoms": 0.5, "formation_energy_eV_per_atom": -2.466, "structure_is_from": "the Materials Project"}, {"formula": "LaAu", "space_group": "Cmcm", "share_of_atoms": 0.25, "formation_energy_eV_per_atom": -0.87, "structure_is_from": "the Materials Project"}, {"formula": "LaSe", "space_group": "Fm-3m", "share_of_atoms": 0.25, "formation_energy_eV_per_atom": -2.274, "structure_is_from": "the Materials Project"}], "energy_above_that_mixture_meV_per_atom": 52}, "structure": {"cell": {"a": 7.398, "b": 4.208, "c": 7.389, "beta": 109.37}, "sites": [["La", "2m", 0.2478, 0, 0.7351], ["La", "2n", 0.2541, 0.5, 0.2608], ["Au", "1a", 0, 0, 0], ["Se", "1e", 0.5, 0.5, 0], ["S", "1f", 0, 0.5, 0.5], ["S", "1g", 0.5, 0, 0.5]], "relaxed_in": "r²SCAN+rVV10", "before_relaxation": {"source": "a calculated one from the Alexandria database", "space_group": "P2/m", "cell": {"a": 7.409, "b": 4.228, "c": 7.42, "beta": 109.34}, "sites": [["La", "2m", 0.2486, 0, 0.7335], ["La", "2n", 0.2573, 0.5, 0.2647], ["Au", "1a", 0, 0, 0], ["Se", "1e", 0.5, 0.5, 0], ["S", "1f", 0, 0.5, 0.5], ["S", "1g", 0.5, 0, 0.5]]}}, "notes_on_the_results": {"notes": ["Through its 2 Se and 3 S, La1 shares edges with 8 La, and corners with 9 La (La–S/Se–La 92 to 180°). Through its 1 Se and 3 S, La2 shares edges with 5 La, and corners with 10 La (La–S/Se–La 91 to 180°). That count leaves out Au.", "No lower state came from starting with parallel or opposed spins. The relaxation ended with a net 0.16 μB in its cell of 8 atoms, which counts as only a trace, so the final run had no spin."], "on_the_method": {"known_error": "On compounds with a large volume per atom in our tests, it missed measured formation enthalpies by 0.06 eV per atom and volumes by 1.7% on average. Its competing phases and elements may have used any of our builds. Put on one zero, their energies agreed within 0.13 meV per atom in nine of ten, but about one magnetic run in fifty ended in another state."}}, "run_times": {"relaxation_and_ground_state": ["The learned potential PET-MAD, first guess at the structure, which DFT may not use (8 atoms): 13 s on 4 vCPUs (AMD EPYC).", "Our DFT code, r²SCAN+rVV10 single point, 3 runs (8 atoms): from 12 s (160 k-points, light settings) to 14 s (48 k-points, spin-polarised) on 4 vCPUs (AMD EPYC), summing to 39 s.", "Our DFT code, r²SCAN+rVV10 single point, 9 runs: from 8 s (8 atoms, 144 k-points, spin-polarised, light settings) to 59 s (16 atoms, 80 k-points, spin-polarised, light settings) on 16 vCPUs, summing to 3.1 min.", "Our DFT code, r²SCAN+rVV10 relaxation, 3 runs (8 atoms): from 17 s to 28 s (both of those: 168 k-points, spin-polarised, 6 steps) on 16 vCPUs (AMD EPYC), summing to 70 s.", "Our DFT code, r²SCAN+rVV10 single point with band energies (8 atoms, 224 k-points, bands at 299 k-points): 16 s on 16 vCPUs (AMD EPYC).", "Our DFT code, r²SCAN+rVV10 single point with density of states (8 atoms, 96 k-points, 768-point k-mesh for the density of states): 9 s on 16 vCPUs (AMD EPYC).", "Our DFT code, r²SCAN+rVV10+SOC single point with density of states (8 atoms, 96 k-points, 768-point k-mesh for the density of states): 43 s on 16 vCPUs (AMD EPYC).", "Together these used 89 vCPU-minutes."]}}